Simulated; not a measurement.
{"formula": "Ti3VIn2N2", "space_group": "P3m1", "property": "electric field gradients and quadrupole couplings", "method": {"name": "r²SCAN", "program": "dft", "known_error": "In our tests on 74 crystals, none a known magnet or with a U, 83 quadrupole couplings lay typically 10% from the measured ones, but small ones can be far off, and in four salts with nearly degenerate d orbitals Fe's Mössbauer splittings were mostly 1.6 to 3 times too large."}, "notes": ["The gradients are for atoms at rest. Vzz is the tensor's principal value of largest size. A coupling is the size of eQVzz/h, for the isotope's tabulated quadrupole moment Q (Stone, IAEA, INDC(NDS)-0833, 2021). A site's number counts its element's sites in the structure's order.", "Spin–orbit coupling is left out, which can move the gradients at and beside In. In our tests it moved some heavy elements' by next to nothing, and Bi's in Bi₂Se₃ by over half.", "The gradients are those of the magnetic state, whose order, uneven filling of the orbitals or slight distortion can give a site a gradient or an asymmetry that the structure's symmetry forbids. Where it makes a site's atoms differ, the largest is given. An NQR line leaves out the hyperfine field of that order, which would split it.", "The remaining notes are on the crystal's structure and ground state.", "r²SCAN can give a metal moments that are too large, or that the real one lacks, and can choose the wrong order."], "caution": "Some of these results are doubtful; see the notes after them.", "values": {"sites": {"Ti1": {"Vzz_1e21_V_per_m2": 1.97, "asymmetry": 0.15, "isotope": "49Ti", "quadrupole_coupling_size_MHz": 11.8, "highest_NQR_line_MHz": 2.51}, "Ti2": {"Vzz_1e21_V_per_m2": 1.24, "asymmetry": 0.02, "isotope": "49Ti", "quadrupole_coupling_size_MHz": 7.39, "highest_NQR_line_MHz": 1.58}, "Ti3": {"Vzz_1e21_V_per_m2": 1.31, "asymmetry": 0.02, "isotope": "49Ti", "quadrupole_coupling_size_MHz": 7.85, "highest_NQR_line_MHz": 1.68}, "V": {"Vzz_1e21_V_per_m2": -0.52, "asymmetry": 0.57, "isotope": "51V", "quadrupole_coupling_size_MHz": 0.65, "highest_NQR_line_MHz": 0.134}, "In1": {"Vzz_1e21_V_per_m2": -22.0, "asymmetry": 0.04, "Vzz_axis": "along c", "isotope": "115In", "quadrupole_coupling_size_MHz": 410, "highest_NQR_line_MHz": 68.4}, "In2": {"Vzz_1e21_V_per_m2": -21.4, "asymmetry": 0.01, "Vzz_axis": "along c", "isotope": "115In", "quadrupole_coupling_size_MHz": 400, "highest_NQR_line_MHz": 66.7}, "N1": {"Vzz_1e21_V_per_m2": 0.13, "asymmetry": 0.28, "isotope": "14N", "quadrupole_coupling_size_MHz": 0.064, "highest_NQR_line_MHz": 0.052}, "N2": {"Vzz_1e21_V_per_m2": 0.08, "asymmetry": 0.81, "isotope": "14N", "quadrupole_coupling_size_MHz": 0.038, "highest_NQR_line_MHz": 0.036}}}, "structure": {"cell": {"a": 3.052, "c": 13.914}, "sites": [["Ti", "1a", 0, 0, 0], ["Ti", "1a", 0, 0, 0.3444], ["Ti", "1b", "1/3", "2/3", 0.5071], ["V", "1b", "1/3", "2/3", 0.8455], ["In", "1a", 0, 0, 0.6792], ["In", "1b", "1/3", "2/3", 0.1725], ["N", "1c", "2/3", "1/3", 0.4255], ["N", "1c", "2/3", "1/3", 0.922]], "relaxed_in": "r²SCAN", "starting_structure": "a calculated one from the Open Quantum Materials Database"}, "ground_state": {"method": "r²SCAN", "program": "dft", "energy_above_hull_meV_per_atom": 38, "magnetic_order": "antiferromagnetic"}, "notes_on_the_results": {"notes": ["By Löwdin's projections, In1's p orbital along the axis of Vzz holds 1.08 electrons, and the two across it 0.67 each on average; In2's p orbital along the axis of Vzz holds 1.09 electrons, and the two across it 0.68 each on average. These counts move charge from anions to cations, so they compare only between sites with like neighbours, and to about 0.03 electron. In our tests such counts followed large changes of a gradient, but not always those of about 10%.", "At Ti1, Ti2, Ti3, V, N1 and N2, a coarser mesh of k-points may change the gradient by up to a quarter, or by 0.04 × 10²¹ V/m² where it is small.", "Where the asymmetry is near 1, Vzz's sign and axis say little.", "The remaining notes are on the crystal's structure and ground state.", "A non-collinear magnetic order, of which none was calculated, is likely to be lower.", "Against the structure on which the magnetic orders were first compared, the lowest one's relaxation strains the crystal by up to 1.1%."]}, "run_times": {"this_property": ["r²SCAN single point with electric field gradients, 2 runs (16 atoms, spin-polarised): 83 s (384 k-points) and 2.0 min (792 k-points) on 16 vCPUs (AMD EPYC).", "r²SCAN single point (16 atoms, 384 k-points, spin-polarised): 93 s on 16 vCPUs (AMD EPYC).", "Together these used 80 vCPU-minutes."]}}